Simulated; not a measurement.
{"formula": "Sc3NbNi8", "space_group": "R3m", "property": "plasma frequency and Fermi velocity", "method": {"name": "r²SCAN", "program": "The DFT code and BoltzTraP2 26.3.1", "known_error": "In our tests on 28 metals, its plasma frequencies missed the measured ones by 13% in the median and were mostly too high, most of all in the magnets Fe and FeSn, at 1.7 and 2.6 times the measured."}, "notes": ["BoltzTraP2 interpolated the bands from 14928 irreducible k-points. The sums over the Fermi surface are at 300 K, without spin–orbit coupling. The plasma frequency is Drude's, unscreened. All electrons are taken to have one mean free path λ, which isn't calculated. Correlations that make electrons heavier are left out."], "values": {"plasma_frequency_eV": 2.28, "rms_fermi_velocity_1e5_m_per_s": 1.76, "resistivity_times_mean_free_path_1e-16_ohm_m2": 19.8, "lowest_plasma_frequency_eV": 1.95, "highest_plasma_frequency_eV": 2.43, "resistivity_times_mean_free_path_along_best_axis_1e-16_ohm_m2": 17.8, "resistivity_times_mean_free_path_along_worst_axis_1e-16_ohm_m2": 25.8}, "structure": {"cell": {"a": 4.817, "c": 23.665}, "sites": [["Sc", "3a", 0, 0, 0], ["Sc", "3a", 0, 0, 0.1257], ["Sc", "3a", 0, 0, 0.4984], ["Nb", "3a", 0, 0, 0.6221], ["Ni", "3a", 0, 0, 0.3126], ["Ni", "3a", 0, 0, 0.812], ["Ni", "9b", 0.1654, 0.8346, 0.8973], ["Ni", "9b", 0.1677, 0.8323, 0.3941]], "relaxed_in": "r²SCAN", "starting_structure": "a calculated one from the Alexandria database"}, "ground_state": {"method": "r²SCAN", "program": "dft", "energy_above_hull_meV_per_atom": 46, "magnetic_order": "none"}, "notes_on_the_results": {"notes": ["The plasma frequency is 2.43 eV in the ab plane and 1.95 along c, with a root mean square of 2.28. On their own k-mesh, these sums have 0.85 states per eV and atom at the Fermi level.", "The resistivity times λ is 17.8 × 10⁻¹⁶ Ω m² in the ab plane and 25.8 along c, with a harmonic mean of 19.8."]}, "run_times": {"this_property": ["r²SCAN single point with band energies (12 atoms, 256 k-points, bands at 58 k-points): 42 s on 4 vCPUs (Intel Xeon).", "r²SCAN single point with band energies, 40 runs (12 atoms, 256 k-points): from 19 s (bands at 396 k-points) to 2.0 min (bands at 829 k-points) on 16 vCPUs, summing to 42 min.", "BoltzTraP2, band interpolation and Boltzmann transport, 5 runs (12 atoms): from 5 s (9 bands, 144 irreducible k-points) to 58 s (10 bands, 2,480 irreducible k-points) on 4 vCPUs, summing to 85 s.", "BoltzTraP2, band interpolation and Boltzmann transport, 2 runs (12 atoms, 10 bands): 3.6 min (6,944 irreducible k-points) and 17 min (14,928 irreducible k-points) on 32 vCPUs.", "Together these used 22 vCPU-hours."]}}